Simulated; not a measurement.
{"formula": "CsRbSnS3", "space_group": "C2/m", "property": "effective masses", "method": {"name": "r²SCAN+rVV10 without spin–orbit coupling or phonons, as the bare bands' conductivity masses, averaged over each edge's carriers at 300 K", "program": "The DFT code and BoltzTraP2 26.3.1", "known_error": "In our tests against HSE06 with spin–orbit coupling, r²SCAN's mean masses were 8% off for the electrons of 12 semiconductors and 13% off for the holes of nine, which were mostly too light."}, "notes": ["A carrier's mass is the harmonic mean over directions.", "The distance to the next band is the least at one k-point, among the states within 0.1 eV of the edge.", "The remaining notes are on the crystal's structure and ground state.", "The gap in r²SCAN+rVV10 is typically 20 to 30% too narrow, by our tests."], "values": {"electron_mass_mₑ": 0.61, "electron_masses_by_direction_mₑ": {"along b": 0.5, "at 12° from c": 0.57, "at 12° from the normal to the bc plane": 0.88}, "electron_density_of_states_mass_mₑ": 0.56, "effective_density_of_conduction_states_at_300_K_per_cm3": 1.1e+19, "conduction_bottom_at": "Γ", "distance_to_the_next_conduction_band_eV": 0.15, "hole_mass_mₑ": 2.6, "hole_masses_by_direction_mₑ": {"along b": 1.2, "at 2° from the normal to the ab plane": 4.9, "at 2° from a": 12}, "hole_density_of_states_mass_mₑ": 4.0, "effective_density_of_valence_states_at_300_K_per_cm3": 2e+20, "valence_top_at": "Γ", "distance_to_the_next_valence_band_eV": 0.0}, "structure": {"cell": {"a": 14.098, "b": 7.1, "c": 10.108, "beta": 126.68}, "sites": [["Cs", "4i", 0.1918, 0, 0.8173], ["Rb", "4i", 0.4198, 0, 0.6403], ["Sn", "4i", 0.1272, 0, 0.1951], ["S", "4g", 0, 0.2549, 0], ["S", "4i", 0.1223, 0, 0.4219], ["S", "4i", 0.3108, 0, 0.2417]], "relaxed_in": "r²SCAN+rVV10", "starting_structure": "a calculated one, made by putting other elements into a structure from the Materials Project or the Crystallography Open Database and relaxing it with the learned potential PET-OMat"}, "ground_state": {"method": "r²SCAN+rVV10", "program": "dft", "energy_above_hull_meV_per_atom": 0, "magnetic_order": "none"}, "run_times": {"this_property": ["r²SCAN+rVV10 single point with band energies, 5 runs (12 atoms, 30 k-points): from 11 s (bands at 44 k-points) to 47 s (bands at 320 k-points) on 16 vCPUs (Intel Xeon), summing to 2.4 min.", "BoltzTraP2, band interpolation and Boltzmann transport (12 atoms, 9 bands, 464 irreducible k-points): 9 s on 4 vCPUs (AMD EPYC).", "Together these used 38 vCPU-minutes."]}}